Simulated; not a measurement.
{"formula": "Ba2TeI2", "space_group": "P-3m1", "property": "refractive index and optical absorption", "method": {"name": "r²SCAN+rVV10 by independent particles, moved to HSE06's gap, without excitons, local fields, phonons or spin–orbit coupling", "program": "dft", "known_error": "In our tests on 54 crystals with direct gaps over 1.2 eV, it missed the refractive index measured below the gap by 3% on average, while Abbe numbers were about a quarter too high, and absorption near the edge was often only half the measured."}, "notes": ["Local fields would lower the index and the absorption most for light polarised perpendicular to its layers. In our tests on four layered semiconductors, that index less the one within the layers was 0.2 to 0.6 too high, so a large birefringence may be half the real one, and a small one many times too small or of the wrong sign.", "The onsets share the error of HSE06's gap. In our tests on 150 semiconductors to which it gave 1 to 4 eV, HSE06 missed the measured gap by 0.3 eV on average, and was up to about 1 eV too narrow in ionic ones.", "The remaining notes are on the crystal's structure and ground state.", "The gap in r²SCAN+rVV10 is typically 20 to 30% too narrow, by our tests.", "With spin–orbit coupling a gap in r²SCAN+rVV10 is usually too narrow, so it needn't be nearer the real one than the gap without."], "caution": "Some of these results are doubtful; see the notes after them.", "values": {"refractive_index_at_long_wavelengths": 2.04, "electronic_permittivity": 4.17, "refractive_index_at_589_nm": 2.14, "refractive_index_at_589_nm_by_polarisation": {"across c": 2.15, "along c": 2.11}, "birefringence_at_long_wavelengths": 0.031, "birefringence_at_589_nm": 0.039, "abbe_number": 14, "onset_of_direct_absorption_at_1_per_μm_eV": 3.63, "onset_above_band_gap_eV": 0.31, "onset_of_direct_absorption_at_10_per_μm_eV": 3.78, "direct_absorption_at_589_nm_per_μm": 0, "efficiency_of_an_ideal_solar_cell_0.5_μm_thick_by_direct_absorption_percent": 0.7}, "structure": {"cell": {"a": 5.068, "c": 10.635}, "sites": [["Ba", "2d", "1/3", "2/3", 0.1873], ["Te", "1a", 0, 0, 0], ["I", "2d", "1/3", "2/3", 0.6451]], "relaxed_in": "r²SCAN+rVV10", "starting_structure": "a calculated one from the Alexandria database"}, "ground_state": {"method": "r²SCAN+rVV10", "program": "dft", "energy_above_hull_meV_per_atom": 61, "magnetic_order": "none"}, "notes_on_the_results": {"notes": ["Every transition is moved up by 0.49 eV, which makes the least direct gap 3.63 eV, as in HSE06. The band gap in HSE06 is 3.32 eV, and without phonons nothing is absorbed between the two.", "The transition across r²SCAN+rVV10's least direct gap, at M, is allowed: its Kane energy 2|p|²/m is 1.17 eV, as a mean over polarisations (0.59 across c and 2.3 along c). Another strong transition lies only 0.08 eV higher, and isn't counted.", "The polarisations' onsets lie close together: their spread, from where one reaches 1 per μm to where all do, is 0.03 eV.", "Up to 11 eV, the mean ε₂, smoothed by 0.1 eV, has peaks of 3.6 at 4.4 eV and 8.3 at 6.6 eV.", "Spin–orbit coupling, which is left out, narrows the least direct gap by 0.24 eV, and may move the onsets by as much.", "The remaining notes are on the crystal's structure and ground state.", "The crystal's relaxation began in space group C2/m with 5 atoms in the primitive cell, and ended within 0.03 Å of the higher symmetry of space group P-3m1."]}, "run_times": {"this_property": ["HSE06 single point with band energies (5 atoms, 42 k-points, bands at 4 k-points): 26 s on 16 vCPUs (Intel Xeon).", "r²SCAN+rVV10 single point with independent-particle optics (5 atoms, 72 k-points, 85 bands, k·p interpolation between the k-points): 2.8 min on 4 vCPUs (Intel Xeon).", "r²SCAN+rVV10 single point with independent-particle optics (5 atoms, 72 k-points, 1 k-point for the optics, 25 empty bands): 74 s on 4 vCPUs (Intel Xeon).", "Together these used 23 vCPU-minutes."]}}